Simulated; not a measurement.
{"material": "amorphous Hf₆₀Si₄₀ oxynitride with 50% N", "nominal_atomic_percent": {"Hf": 23.08, "N": 30.77, "O": 30.77, "Si": 15.38}, "how_its_cells_were_made": "The learned potential PET-MAD-S 1.6 cooled 6 melts of about 104 atoms (starting temperature 3900 to 4400 K) at 86 to 96 K/ps, with its pressure corrected to DFT's, to 45% of their starting temperature, and then to 300 K in a few ps. VASP, in r²SCAN+rVV10 without spin, then relaxed each glass's atoms and volume at 0 K. Springs kept the hot anions from pairing. So fast a quench leaves more disorder than a real glass has, and the composition may really crystallise or unmix.", "cell": "Number 2 of 6. One cell's values scatter about the glass's.", "atoms_in_the_cell": {"Hf": 24, "N": 32, "O": 32, "Si": 16}, "structure": {"method": "A learned potential's quench, last relaxed in r²SCAN+rVV10 by our DFT code.", "cubic_cell_side_angstrom": 11.047, "positions_angstrom": {"Hf": [[3.44, 1.93, 8.73], [5.92, 4.11, 10.29], [3.55, 8.01, 3.45], [4.36, 1.66, 1.27], [9.22, 4.74, 2.89], [5.94, 3.12, 7.05], [4.46, 7.91, 6.64], [9.27, 7.99, 1.96], [0.71, 5.24, 1.04], [7.94, 6.31, 7.78], [4.37, 0.95, 4.3], [3.61, 9.81, 10.53], [6.29, 7.46, 0.74], [1.06, 5.92, 4.18], [7.67, 1.28, 3.08], [1.14, 1.01, 10.92], [0.09, 0.29, 5.04], [9.58, 7.7, 5.13], [8.92, 2.67, 0.41], [2.25, 3.32, 6.05], [6.15, 9.64, 3.11], [1.34, 2.56, 3.02], [0.54, 8.64, 7.09], [4.32, 4.9, 4.29]], "N": [[2.88, 0.06, 1.06], [8.08, 6.39, 1.25], [3.44, 2.16, 3.08], [4.37, 3.71, 5.9], [9.93, 4.59, 0.63], [2.48, 8.01, 10.69], [0.62, 2.36, 5.09], [5.03, 7.73, 2.21], [0.15, 4.37, 2.98], [9.95, 6.85, 7.04], [8.12, 3.1, 2.19], [3.79, 7.03, 8.47], [3.93, 10.08, 3.68], [5.77, 1.18, 8.24], [10.16, 6.72, 3.42], [8.67, 0.56, 1.23], [3.47, 6.59, 5.0], [7.21, 9.25, 1.34], [2.27, 5.27, 10.44], [5.75, 0.77, 2.6], [1.98, 8.9, 2.38], [4.61, 3.74, 0.72], [1.72, 2.77, 7.94], [5.89, 6.09, 10.23], [3.58, 0.8, 6.49], [2.84, 10.91, 8.97], [0.04, 7.52, 0.6], [0.09, 1.54, 1.5], [0.59, 4.8, 6.12], [2.84, 2.29, 10.55], [6.23, 7.4, 7.73], [1.42, 0.29, 3.63]], "O": [[9.21, 3.89, 4.85], [1.95, 3.69, 1.34], [2.67, 9.05, 6.9], [5.1, 0.34, 10.71], [7.48, 10.58, 4.14], [1.28, 6.71, 8.23], [2.0, 6.5, 2.22], [0.72, 7.55, 5.35], [6.23, 5.59, 3.97], [7.81, 7.97, 3.6], [8.82, 6.5, 9.61], [5.62, 8.14, 4.8], [2.39, 4.27, 4.12], [10.09, 2.71, 7.16], [7.27, 4.43, 7.52], [5.29, 8.6, 10.17], [9.69, 0.9, 3.68], [10.75, 2.14, 9.77], [7.52, 10.71, 9.92], [10.81, 4.61, 8.67], [7.94, 4.23, 10.41], [0.48, 10.22, 10.9], [6.94, 2.12, 10.5], [5.27, 9.81, 6.81], [6.0, 1.35, 5.71], [10.17, 9.53, 5.76], [9.23, 9.11, 10.97], [1.0, 10.8, 6.87], [4.82, 3.53, 8.71], [7.81, 6.73, 5.69], [10.2, 9.75, 2.43], [10.88, 8.81, 8.91]], "Si": [[0.11, 5.74, 7.54], [10.49, 3.47, 5.73], [0.09, 3.01, 8.43], [3.02, 3.91, 0.09], [10.78, 8.84, 10.49], [8.74, 5.58, 10.93], [2.48, 6.69, 9.5], [1.65, 7.86, 1.15], [10.15, 0.31, 2.17], [5.32, 7.23, 9.15], [2.58, 10.66, 7.29], [2.49, 10.47, 2.63], [6.37, 0.79, 9.78], [6.78, 7.02, 4.47], [5.28, 0.34, 6.86], [8.1, 10.24, 0.32]]}}, "density": {"method": "The volume that VASP's r²SCAN+rVV10 gave after the learned potential's quench.", "known_error": "It was 4% from the measured density (root mean square) in 45 oxide glasses and dense films.", "g_per_cm3": 7.01}, "thermal_conductivity": {"method": "Calculated by the harmonic theory of Allen and Feldman, in r²SCAN+rVV10 without spin, by our plane-wave PAW DFT code. That relaxed the cell's atoms again at its volume, to 0.003 eV/Å, and found its force constants by perturbation theory, at 500 eV and Γ. They were interpolated to 4×4×4 wavevectors, with the long-ranged forces of the Born charges. A mode's diffusivity sums its couplings to the others by the heat flux, and we gave that sum's delta function a Gaussian's standard deviation of 1.3 meV, which is four spacings of the lower half of the modes. The modes have Bose–Einstein statistics, and the structure is frozen at every temperature. Anharmonicity, the long free paths of sound waves, any electrons' heat and a film's interfaces are left out.", "known_error": "It usually reads low, and it failed its check on films. For about 55 bulk oxide glasses at room temperature, it gave a median 0.8 of the measured value, and 0.65 to 1.1 for eight in ten. About a quarter of those were measured as diffusivities, which we multiplied by our own heat capacities. For 19 oxide and nitride films the median was 0.8 too, but that range was 0.5 to 1.6, and it predicted the changes between one laboratory's films no better than assuming none. In–Zn and In–Ga–Zn oxides read 0.45 to 0.75, and no oxide of Hf or Zr could be checked. Other temperatures are nearly unchecked, and the cold values can be much lower still, as Si₃N₄'s was at 100 K.", "at_300_k_w_per_m_k": 0.594, "along_x_y_and_z_at_300_k_w_per_m_k": [0.57, 0.6, 0.612], "by_temperature_w_per_m_k": {"100 K": 0.292, "150 K": 0.396, "200 K": 0.479, "250 K": 0.544, "300 K": 0.594, "400 K": 0.663, "500 K": 0.705, "600 K": 0.731}}, "dielectric_response": {"method": "Perturbation theory in r²SCAN+rVV10 by our DFT code, on a shifted 2×2×2 mesh, with the ions' part from the harmonic modes at Γ. One soft mode can dominate that part in a cell.", "known_error": "These weren't themselves checked against measurements. In 356 oxide cells both constants were a median 2% above those of a method in VASP, whose static constant erred by about 25% against measured oxides. That one was 1.6 to 1.8 times too high for five of nine films with much La or Zr, and only 0.4 to 0.6 of the four highest measured constants, those of Nb₂O₅, SrTa₂O₆, LaLuO₃ and a bismuth borate.", "electronic_dielectric_constant": 4.62, "static_dielectric_constant": 15.2, "mean_born_charges_e": {"Hf": 4.52, "N": -2.8, "O": -2.29, "Si": 3.41}}, "run_times": ["r²SCAN+rVV10 relaxation, perturbation theory with a field and Allen–Feldman sums in our DFT code (104 atoms): 776 s on 16 vCPUs (AMD EPYC)."]}